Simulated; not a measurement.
{"formula": "GaHfMoO6", "space_group": "P4_2nm", "property": "band gap and magnetic moments under pressure", "method": {"name": "r²SCAN+U (U = 2.7 eV on Mo), from cells of slightly less and more volume with the shape and atoms relaxed, at 0 K", "program": "dft", "known_error": "In our tests of r²SCAN on nine mostly stiff crystals without moments, the gap's dE/d ln V was on average 1.0 eV from the measured one and its dE/dP 7 meV per GPa, though a soft crystal's error per GPa can be many times that, and those tests say nothing of a magnet's slopes."}, "notes": ["The slopes leave out spin–orbit coupling, which can change them.", "The remaining notes are on the crystal's structure and ground state.", "The gap in r²SCAN+U may be too narrow, but a U on Mo or W can also open a gap in a crystal that is really a metal.", "r²SCAN+U can choose the wrong magnetic order, or give one to a crystal that really has none.", "A U can give moments to a compound with one d electron that really has none, as it does the metal SrVO₃, and VO₂, whose ions really pair."], "caution": "Some of these results are doubtful; see the notes after them.", "structure": {"cell": {"a": 4.652, "c": 9.336}, "sites": [["Ga", "2a", 0, 0, 0], ["Hf", "2a", 0, 0, 0.3377], ["Mo", "2a", 0, 0, 0.6685], ["O", "4c", 0.188, 0.188, 0.8335], ["O", "4c", 0.2017, 0.2017, 0.5045], ["O", "4c", 0.2075, 0.2075, 0.1618]], "relaxed_in": "r²SCAN+U (U = 2.7 eV on Mo)", "starting_structure": "a calculated one from the Alexandria database"}, "values": {"gap_slope_with_pressure_meV_per_GPa": 0.7, "gap_slope_with_log_volume_eV": -0.16, "least_direct_gap_slope_with_log_volume_eV": -0.13, "log_moment_slope_with_log_volume": 0.43, "hydrostatic_bulk_modulus_GPa": 230}, "ground_state": {"method": "r²SCAN+U", "program": "dft", "energy_above_hull_meV_per_atom": 49, "band_gap_eV": 2.0, "band_gap_with_spin_orbit_eV": 1.96, "magnetic_order": "antiferromagnetic"}, "notes_on_the_results": {"notes": ["With 2% less and more volume (steps of 0.02 in ln V), and the shape and atoms relaxed, in the same magnetic order, the pressure changes by +4.81 and −4.38 GPa, which is a bulk modulus of 230 GPa. Each 1% of volume changes a by 0.37% and c by 0.25%.", "The r²SCAN+U gap changes by +3 meV when squeezed and by −4 meV when stretched, so dE/d ln V is −0.16 eV and dE/dP is 0.7 meV per GPa.", "The least direct gap changes by +2 meV when squeezed and by −3 meV when stretched, so its dE/d ln V is −0.13 eV and its dE/dP is 0.6 meV per GPa.", "The integral of the spin density's size, which is 0.13 μB per atom, changes by −0.84% when squeezed and by +0.89% when stretched, so d ln m/d ln V is 0.43.", "A slope of under 1 eV in the volume is within the method's error, so even its sign is unsure."]}, "run_times": {"this_property": ["r²SCAN+U relaxation in a fixed cell, 5 runs (18 atoms, 192 k-points, spin-polarised): from 21 s (1 step) to 66 s (6 steps) on 16 vCPUs (AMD EPYC), summing to 3.8 min.", "r²SCAN+U single point with band energies, 3 runs (18 atoms, 192 k-points, bands at 42 k-points, spin-polarised): 25 to 27 s each on 16 vCPUs (AMD EPYC), summing to 78 s.", "Together these used 82 vCPU-minutes."]}}